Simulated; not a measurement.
{"stack_from_the_bottom_up": "NiSi(010) | Ti(0001)", "subject": "The electrical resistance and the adhesion of a clean, sharp join of two conductors, as at the floor of a via in a chip's wiring.", "series": ["Sharp joins with NiSi(010) (what changes is the other conductor, and with it the match of the lattices)", "Sharp joins with Ti(0001) (what changes is the other conductor, and with it the match of the lattices)"], "method": {"structure": "Plane-wave PAW r²SCAN in our DFT code, at 0 K, with a smooth cutoff centred on 480 eV and no spin–orbit coupling. The slab has 46 atoms and 29 Å², with vacuum beyond it and a dipole correction. Its crystals share one plane lattice, at which each bulk was relaxed along the normal. Each lead's outer planes keep that bulk's spacing, and the upper ones move as one block. The rest was relaxed with 28 k-points in the plane and 0.2 eV of Gaussian smearing, with spin. The candidate forms were ranked without spin, and only the lowest few were tried with it.", "search": "The learned potentials PET-MAD-XS and PET-MAD proposed forms, in 765 relaxations and short anneals. Those varied each crystal's translation and twin, and the number of each lead's atoms at its face (by whole formula units), which come from or go to its bulk. The first, independent searches ended 0.00 and 0.23 J/m² over PET-MAD's lowest, and others went on from their forms, so a lower one may well exist. r²SCAN relaxed 7 forms, and the lowest that kept both leads' crystals whole is given, whose start PET-MAD had put 0.01 J/m² over its own. The faces, their terminations and orientation, and the repeat were chosen, and not searched. Each material's atoms were kept near their own face, so deeper mixing and reaction weren't tried.", "resistance": "Landauer transmission at zero bias between two semi-infinite perfect crystals, from plane-wave PAW DFT in our DFT code, in r²SCAN, PBEsol and LAK (the meta-GGA of Lebeda, Aschebrock and Kümmel), all on one structure. The junction's potential comes from a slab of 94 atoms, with about 15 Å or more of each crystal, k-points that span 38 Å or more, a Gaussian smearing of 0.1 eV and no search for lower electronic states. Each crystal's potential comes from a bulk run of its own. The plane waves fade out smoothly around 480 eV in r²SCAN, 360 eV in PBEsol and 570 eV in LAK. The conductance per area, G, is averaged over the electrons' energies at 300 K, with the atoms at rest, and is summed over 146 inequivalent k-points in r²SCAN, on a fixed mesh of 18×16. With G₁ and G₂ the perfect crystals' ballistic conductances, the specific resistance is 1/G − (1/G₁ + 1/G₂)/2, a formula that takes the arriving electrons' directions to be randomised. 1 fΩ m² is 10⁻¹⁵ Ω m².", "adhesion": "The work of adhesion parts two materials. A bare lead is left with a perfect, pure face, for which any atoms come from or go to its bulk. Each half keeps the stack's plane lattice, and was shaken and relaxed by r²SCAN, with no search for reconstructions. The energies are single points with 56 k-points and 0.15 eV of smearing, extrapolated to none, each with a search for lower electronic states, which tries other magnetic orders in r²SCAN only. PBEsol and RPBE use r²SCAN's structures, scaled evenly to their own mean volume of the two leads."}, "checks_and_errors": {"resistance": "This method missed its lab check. On sharp joins of 27 pairs of elemental metals, the main method differed from the resistances measured in cold, mostly sputtered multilayers by a factor of 1.8 on average, with 16 too high, and several off by over threefold. A magnet counted by a quarter of the sum of its two spins' resistances. Without the 4 pairs that mix most in those samples the mean factor was 1.6. Where two pairs' measurements differ by over 75%, it ordered them rightly 83% of the time. Through a layer of h-BN it was many orders of magnitude under the one measurement, whose transferred sheet may not have been in clean contact. We found no usable measurement for a conducting liner, a residue or a compound's join. As a second code, SIESTA with TBtrans repeated 88 of our smaller junctions in PBEsol, on the same structures and by the same formula. Of those, 53 had a liner or residue, and 81 were drawn at random. It gave no result on 2 more. It hadn't finished 2 more. Our DFT code's whole resistance differed from SIESTA's by a median 1.9%, and by at most 17%.", "adhesion": "Works of adhesion missed our lab check, on 12 similar pairs, nearly all with Cu. Clean cells at 0 K differed from the measurements, most of which were made hot, by 99% of their size on average (10 too high).", "our_tests_of_these_stacks": "In 12 stacks, longer leads with refined k-points moved the resistance by under 4%, but by 9% through graphene. In eight, denser k-points moved the work by under 1%. Relaxing 4 Å more of each lead moved the work by up to 3%, and the resistance by up to 4% in six joins and by 5, 9 and 21% through three crystalline films. In 12 joins drawn at random, a search of twice the effort from another seed found a form over 0.01 J/m² lower once, by 0.02 J/m². Another orientation can change both values far more. ", "limits": "A real join is often rough, mixed or contaminated. A small repeat has no widely spaced misfit dislocations, and fixes the crystals' orientation and strain."}, "layers_in_r²SCAN": {"lower NiSi": {"crystal": "MnP type", "axes_of_its_indices_A": [5.1, 3.3, 5.6], "surface_cells": 1, "principal_strains_in_the_plane_percent": [2.7, -0.3], "strain_along_the_normal_percent": -1.5}, "upper Ti": {"crystal": "hcp", "surface_cells": 4, "principal_strains_in_the_plane_percent": [0.3, -2.6], "strain_along_the_normal_percent": 0.9, "least_angle_between_its_closest_rows_and_those_of_the_crystal_below_deg": 13}, "atoms_added_to_the_lower_and_the_upper_lead's_perfect_face": [0, -2]}, "resistance": {"by_method": {"r²SCAN": {"specific_resistance_fOhm_m2": 6.04, "conductance_per_fOhm_m2": 0.1315, "perfect_crystal's_ballistic_conductance_per_fOhm_m2": {"lower NiSi": 0.591, "upper Ti": 0.691}, "percent_of_channels_reflected": {"lower NiSi": 77.8, "upper Ti": 81.0}, "percent_that_must_reflect_for_want_of_a_channel_at_the_same_wavevector_of_this_cell": {"lower NiSi": 33.0, "upper Ti": 43.0}, "change_in_the_resistance_on_every_other_k_point_percent": 3.7}, "PBEsol": {"specific_resistance_fOhm_m2": 5.09, "conductance_per_fOhm_m2": 0.1513, "perfect_crystal's_ballistic_conductance_per_fOhm_m2": {"lower NiSi": 0.596, "upper Ti": 0.736}, "percent_of_channels_reflected": {"lower NiSi": 74.6, "upper Ti": 79.4}, "percent_that_must_reflect_for_want_of_a_channel_at_the_same_wavevector_of_this_cell": {"lower NiSi": 29.0, "upper Ti": 42.0}, "program's_estimate_of_the_k_sum's_error_in_the_conductance_percent": 1.0}, "LAK": {"specific_resistance_fOhm_m2": 6.54, "conductance_per_fOhm_m2": 0.1225, "perfect_crystal's_ballistic_conductance_per_fOhm_m2": {"lower NiSi": 0.586, "upper Ti": 0.654}, "percent_of_channels_reflected": {"lower NiSi": 79.1, "upper Ti": 81.3}, "percent_that_must_reflect_for_want_of_a_channel_at_the_same_wavevector_of_this_cell": {"lower NiSi": 34.0, "upper Ti": 41.0}, "change_in_the_resistance_on_every_other_k_point_percent": 2.6}}, "range_across_methods_as_percent_of_their_mean": 24.7, "what_it_adds_to_a_via_of_10_by_10_nm_in_r²SCAN_ohm": 60.4, "specific_resistance_if_the_join_scattered_every_electron_at_random_from_r²SCAN's_leads_fOhm_m2": 1.57}, "adhesion": {"lower NiSi | upper Ti": {"work_of_adhesion_J_m2": {"r²SCAN": 4.45, "PBEsol": 4.61, "RPBE": 3.85}, "work_functions_of_the_parted_faces_in_r²SCAN_eV": {"lower half": 4.78, "upper half": 4.05}}}, "other_low_forms": [{"r²SCAN_energy_over_the_given_form_J_m2": 0.041, "r²SCAN_specific_resistance_fOhm_m2": 5.15}], "with_copper_for_comparison": {"Cu(111) | NiSi(010)": {"specific_resistance_fOhm_m2": {"r²SCAN": 0.787, "PBEsol": 0.759, "LAK": 0.808}, "work_of_adhesion_J_m2": {"r²SCAN": 2.72, "PBEsol": 2.91, "RPBE": 2.0}}, "Ti(0001) | Cu(111)": {"specific_resistance_fOhm_m2": {"r²SCAN": 4.8, "PBEsol": 4.22, "LAK": 5.12}, "work_of_adhesion_J_m2": {"r²SCAN": 3.36, "PBEsol": 3.66, "RPBE": 2.77}}}, "bonds_and_charges_in_r²SCAN": {"lower NiSi | upper Ti": {"about": "The lower NiSi's first layer here also takes in atoms from beneath its outermost ones, and the spacing counts from the mean height of them all.", "their_ranges_of_heights_A": [1.46, 0.0], "pairs_of_the_two_materials": {"Si-Ti": {"shortest_A": 2.55, "within_3.07_A": {"per_nm2": 48.0, "mean_A": 2.67}}, "Ni-Ti": {"shortest_A": 2.5, "within_3.3_A": {"per_nm2": 27.4, "mean_A": 2.75}}}, "atoms_at_the_interface": {"lower NiSi": {"Si": {"atoms": 2, "mean_hirshfeld_moment_muB": 0.0}, "Ni": {"atoms": 2, "mean_hirshfeld_moment_muB": 0.0}}, "upper Ti": {"Ti": {"atoms": 2, "mean_hirshfeld_moment_muB": 0.03}}}}, "the leads' deeper relaxed planes": {"lower NiSi": {"Si": {"atoms": 6, "mean_hirshfeld_moment_muB": 0.0}, "Ni": {"atoms": 6, "mean_hirshfeld_moment_muB": 0.0}}, "upper Ti": {"Ti": {"atoms": 8, "mean_hirshfeld_moment_muB": -0.02}}}}, "notes": ["The first layers of the lower NiSi and the upper Ti interlock, with mean heights under 0.5 Å apart, so that interface has one mixed layer.", "r²SCAN found moments of up to 1.5 μB in the stack and 1.5 μB in the upper half, counting the slab's far faces.", "PBEsol found moments of up to 0.6 μB in the stack and 0.7 μB in the upper half, counting the slab's far faces.", "RPBE found moments of up to 1.1 μB in the stack and 1.1 μB in the upper half, counting the slab's far faces."], "structure": {"about": "The relaxed slab. Its first 12 atoms and its next 8 are perfect crystal, which the lower and the upper lead continue.", "cell_A": [[5.0979, 0.0, 0.0], [0.0, 5.7208, 0.0], [0.0, 0.0, 35.0]], "atoms_A": [["Si", 0.959, 1.33, 9.794], ["Si", 3.508, 5.09, 9.794], ["Ni", 0.073, 3.546, 9.794], ["Ni", 2.622, 2.874, 9.794], ["Si", 1.668, 4.19, 8.147], ["Si", 4.217, 2.23, 8.147], ["Ni", 2.554, 0.685, 8.147], ["Ni", 0.005, 0.014, 8.147], ["Si", 0.959, 1.33, 6.5], ["Si", 3.508, 5.09, 6.5], ["Ni", 0.073, 3.546, 6.5], ["Ni", 2.622, 2.874, 6.5], ["Ti", 2.989, 2.49, 24.286], ["Ti", 0.44, 1.06, 24.286], ["Ti", 2.989, 5.351, 24.286], ["Ti", 0.44, 3.921, 24.286], ["Ti", 4.634, 2.49, 26.625], ["Ti", 2.085, 1.06, 26.625], ["Ti", 4.634, 5.351, 26.625], ["Ti", 2.085, 3.921, 26.625], ["Si", 1.306, 2.114, 17.519], ["Si", 3.857, 4.304, 17.521], ["Ni", 0.148, 3.455, 16.057], ["Ni", 2.697, 2.964, 16.058], ["Si", 1.687, 4.304, 14.601], ["Si", 4.236, 2.115, 14.601], ["Ni", 2.506, 0.691, 14.719], ["Ni", 5.055, 0.007, 14.721], ["Si", 0.974, 1.3, 13.111], ["Si", 3.524, 5.119, 13.111], ["Ni", 0.078, 3.541, 13.053], ["Ni", 2.626, 2.877, 13.052], ["Si", 1.67, 4.194, 11.436], ["Si", 4.22, 2.224, 11.436], ["Ni", 2.55, 0.683, 11.426], ["Ni", 0.0, 0.015, 11.425], ["Ti", 4.08, 1.153, 17.097], ["Ti", 1.532, 5.263, 17.1], ["Ti", 2.963, 2.566, 19.44], ["Ti", 0.413, 0.988, 19.652], ["Ti", 2.961, 5.424, 19.655], ["Ti", 0.415, 3.847, 19.444], ["Ti", 4.556, 2.511, 21.838], ["Ti", 2.105, 1.116, 21.889], ["Ti", 4.655, 5.297, 21.889], ["Ti", 2.008, 3.901, 21.838]]}, "run_times": ["r²SCAN relaxation of a bulk crystal, in our DFT code, 2 runs (2 to 8 atoms): 11 to 23 s each on 16 vCPUs (AMD EPYC).", "r²SCAN relaxation of the bulk crystals on their common plane lattice, in our DFT code (8 atoms): 48 s on 16 vCPUs (AMD EPYC).", "search for the stack's forms with the learned potentials PET-MAD-XS and PET-MAD, 4 runs (46 to 48 atoms): 287 to 361 s each on 16 vCPUs (AMD EPYC, Intel Xeon).", "r²SCAN relaxation of the stack, in our DFT code, 7 runs (44 to 48 atoms): 142 to 633 s each on 16 vCPUs (AMD EPYC, Intel Xeon).", "r²SCAN single point of a strained bulk crystal, in our DFT code, 2 runs (2 to 8 atoms): 44 to 73 s each on 16 vCPUs (AMD EPYC, Intel Xeon).", "r²SCAN single point, in our DFT code, 4 runs (46 atoms): 33 to 47 s each on one H200.", "r²SCAN relaxation of the stack, in our DFT code, 2 runs (46 atoms): 19 to 23 s each on one H200.", "r²SCAN relaxation of one of the parted halves, in our DFT code, 3 runs (20 to 28 atoms): 43 to 164 s each on 16 vCPUs (AMD EPYC).", "r²SCAN single point, in our DFT code, 3 runs (20 to 28 atoms): 244 to 536 s each on 16 vCPUs (AMD EPYC).", "PBEsol relaxation of a bulk crystal, in our DFT code, 2 runs (2 to 8 atoms): 32 s each on 16 vCPUs (AMD EPYC, Intel Xeon).", "PBEsol single point, in our DFT code, 2 runs (20 to 28 atoms): 111 to 383 s each on 16 vCPUs (AMD EPYC).", "RPBE relaxation of a bulk crystal, in our DFT code, 2 runs (2 to 8 atoms): 9 to 24 s each on 16 vCPUs (AMD EPYC).", "RPBE single point, in our DFT code, 2 runs (20 to 28 atoms): 123 to 142 s each on 16 vCPUs (AMD EPYC).", "PBEsol single point, in our DFT code (46 atoms): 23 s on one H200.", "RPBE single point, in our DFT code (46 atoms): 20 s on one H200.", "PBEsol single point of a strained bulk crystal, in our DFT code (2 atoms): 24 s on 16 vCPUs (AMD EPYC).", "RPBE single point of a strained bulk crystal, in our DFT code (2 atoms): 21 s on 16 vCPUs (AMD EPYC).", "r²SCAN transmission in our DFT code, 2 runs (94 atoms): 33 to 34 s each on one H200.", "PBEsol transmission in our DFT code, 2 runs (94 atoms): 28 to 84 s each on one H200.", "LAK transmission in our DFT code (94 atoms): 46 s on one H200."]}